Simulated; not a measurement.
{"formula": "Ca2MgZnBi4", "space_group": "I-4m2", "property": "plasma frequency and Fermi velocity", "method": {"name": "r²SCAN+rVV10", "program": "The DFT code and BoltzTraP2 26.3.1", "known_error": "In our tests on 28 metals, its plasma frequencies missed the measured ones by 13% in the median and were mostly too high, most of all in the magnets Fe and FeSn, at 1.7 and 2.6 times the measured."}, "notes": ["BoltzTraP2 interpolated the bands from 13107 irreducible k-points. The sums over the Fermi surface are at 300 K, without spin–orbit coupling. The plasma frequency is Drude's, unscreened. All electrons are taken to have one mean free path λ, which isn't calculated. Correlations that make electrons heavier are left out."], "caution": "Some of these results are doubtful; see the notes after them.", "values": {"plasma_frequency_eV": 4.07, "rms_fermi_velocity_1e5_m_per_s": 9.37, "resistivity_times_mean_free_path_1e-16_ohm_m2": 37.4, "lowest_plasma_frequency_eV": 0.77, "highest_plasma_frequency_eV": 4.95, "resistivity_times_mean_free_path_along_best_axis_1e-16_ohm_m2": 26.7, "resistivity_times_mean_free_path_along_worst_axis_1e-16_ohm_m2": 191}, "structure": {"cell": {"a": 4.482, "c": 22.491}, "sites": [["Ca", "4e", 0, 0, 0.1128], ["Mg", "2c", 0, 0.5, 0.25], ["Zn", "2d", 0, 0.5, 0.75], ["Bi", "4e", 0, 0, 0.3329], ["Bi", "4f", 0, 0.5, 0.5011]], "relaxed_in": "r²SCAN+rVV10", "starting_structure": "a calculated one from the Open Quantum Materials Database"}, "ground_state": {"method": "r²SCAN+rVV10", "program": "dft", "energy_above_hull_meV_per_atom": 35, "magnetic_order": "none"}, "notes_on_the_results": {"notes": ["The plasma frequency is 4.95 eV in the ab plane and 0.77 along c, with a root mean square of 4.07. On their own k-mesh, these sums have 0.20 states per eV and atom at the Fermi level.", "The resistivity times λ is 26.7 × 10⁻¹⁶ Ω m² in the ab plane and 191 along c, with a harmonic mean of 37.4.", "These figures aren't quite converged: between the two densest k-meshes that were used, the lowest, the middle and the highest plasma frequency differ by 0.03, 0.20 and 0.20 eV, and their root mean square by 4%."]}, "run_times": {"this_property": ["r²SCAN+rVV10 single point with band energies, 18 runs (8 atoms, 243 k-points): from 11 s (bands at 60 k-points) to 89 s (bands at 2,621 k-points) on 16 vCPUs (AMD EPYC), summing to 13 min.", "BoltzTraP2, band interpolation and Boltzmann transport, 5 runs (8 atoms, 4 bands): from 6 s (60 irreducible k-points) to 23 s (1,624 irreducible k-points) on 4 vCPUs (AMD EPYC), summing to 58 s.", "BoltzTraP2, band interpolation and Boltzmann transport, 2 runs (8 atoms, 4 bands): 89 s (4,645 irreducible k-points) and 18 min (13,107 irreducible k-points) on 32 vCPUs (AMD EPYC).", "Together these used 14 vCPU-hours."]}}